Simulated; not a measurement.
{"formula": "AsTeCl", "space_group": "P3m1", "property": "spin–orbit splittings at the band edges", "method": {"name": "r²SCAN with spin–orbit coupling", "program": "dft", "known_error": "In our tests on 11 semiconductors with no atom heavier than tellurium, r²SCAN's split-off energies were typically 5% under the measured ones (in Carrier and Wei, arXiv:cond-mat/0403409), while its gaps are usually too narrow, and its spin splittings have had only one test against measurement (Sakano et al., arXiv:1205.3005)."}, "notes": ["The bands, and so the gap, were made self-consistent with spin–orbit coupling, with no atom moved.", "Coordinates of k are in the reciprocal axes of the conventional cell.", "The remaining notes are on the crystal's structure and ground state.", "The gap in r²SCAN+rVV10 is typically 20 to 30% too narrow, by our tests.", "With spin–orbit coupling a gap in r²SCAN+rVV10 is usually too narrow, so it needn't be nearer the real one than the gap without."], "values": {"r²SCAN_gap_without_the_coupling_eV": 1.31, "r²SCAN_gap_with_the_coupling_eV": 1.12, "valence_top_at": "near k = (0.03, 0.03, 0.5)", "conduction_bottom_at": "near k = (0.01, 0, 0.5)", "valence_spin_splitting_meV": 190, "conduction_spin_splitting_meV": 10, "conduction_spin_splitting_coefficient_α_eV_Å": 0.4}, "structure": {"cell": {"a": 3.892, "c": 6.114}, "sites": [["As", "1a", 0, 0, 0], ["Te", "1b", "1/3", "2/3", 0.2601], ["Cl", "1c", "2/3", "1/3", 0.7294]], "relaxed_in": "r²SCAN+rVV10", "starting_structure": "a calculated one from the Alexandria database"}, "ground_state": {"method": "r²SCAN+rVV10", "program": "dft", "energy_above_hull_meV_per_atom": 0, "magnetic_order": "none"}, "notes_on_the_results": {"notes": ["Without the coupling, neither edge is a threefold level that lies clear of the other bands, so no split-off energy is given.", "Spins at the valence edge: the band's two branches lie 192 meV apart. The edge lies 0.090 Å⁻¹ from A, where time reversal makes them meet, and 101 meV higher than the band there. The mean of the two branches is higher at the edge too, and without the coupling the edge already lies 0.08 Å⁻¹ from A. So it has been moved by something besides the splitting, and no linear coefficient describes it. Close to A the band's branches part by 2αk, with α of 1.57 eV Å across [0 0 1] and next to nothing along it, which doesn't count as the edge's.", "Spins at the conduction edge: the band's two branches lie 10 meV apart. The edge lies 0.013 Å⁻¹ from A, where time reversal makes them meet, and 1.1 meV lower than the band there. Near A they part by 2αk, with a linear coefficient α of 0.40 eV Å across [0 0 1] and next to nothing along it. The spins circle round the point at right angles to k, in Rashba's pattern. Their component along any one axis makes up at most 50% of their squared length, with each direction of k weighted by its splitting squared. Rashba's pattern makes up 100% of the spins' squared length, with the same weights."]}, "run_times": {"this_property": ["r²SCAN single point, 2 runs (3 atoms): 5 s (144 k-points) and 9 s (576 k-points) on 4 vCPUs (AMD EPYC).", "r²SCAN single point with band energies, 3 runs (3 atoms, 144 k-points): from 6 s (bands at 11 k-points) to 10 s (bands at 99 k-points) on 4 vCPUs (AMD EPYC), summing to 23 s.", "r²SCAN+SOC single point with band energies (3 atoms, 144 k-points, with a search for the band edges over many further k-points): 15 s on 4 vCPUs (AMD EPYC).", "Together these used 3.5 vCPU-minutes."]}}